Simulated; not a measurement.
{"title": "Co-reactant's ligand exchange, on β-Si₃N₄(0001) with 6.0 NH₂ and 6.0 NH per nm²: first SiH₃(NiPr₂) binds at N–H and loses NiPr₂ as HNiPr₂; and in this step N₂H₄ replaces the grafted group's H with NHNH₂, releasing H₂", "sort": "co-reactant's ligand exchange", "process": "Steps of this sort occur in a co-reactant's half-cycle of atomic layer deposition. These molecules and this surface are one of many combinations that were calculated for comparison, and need not be a working process.", "equation": "N–SiH₃* + N₂H₄ → N–SiH₂(NHNH₂)* + H₂", "notation": "A star marks what is bound to the surface. The atoms before a grafted atom count the surface's hydrogens that its ligands have taken, and it may be bonded to more. NiPr₂ is diisopropylamido.", "surface": "β-Si₃N₄(0001) with 6.0 NH₂ and 6.0 NH per nm², carrying the product of N–H* + SiH₃(NiPr₂) → N–SiH₃* + HNiPr₂. Its Si atom is bonded to one NH of the face's own", "molecules": ["SiH₃(NiPr₂), (diisopropylamino)silane (DIPAS)", "N₂H₄, hydrazine", "H₂, hydrogen"], "series": [{"series": "on several surfaces: first SiH₃(NiPr₂) binds at X–H and loses NiPr₂ as HNiPr₂; and in this step N₂H₄ replaces the grafted group's H with NHNH₂, releasing H₂", "what_changes": "the surface", "here": "β-Si₃N₄(0001) with 6.0 NH₂ and 6.0 NH per nm²"}, {"series": "on β-Si₃N₄(0001) with 6.0 NH₂ and 6.0 NH per nm²: first SiH₃(NiPr₂) binds at N–H and loses NiPr₂ as HNiPr₂; and in this step HY replaces the grafted group's H with Y, releasing H₂", "what_changes": "the molecule HY", "here": "N₂H₄"}], "method": {"slab": "The slab was cut from the bulk crystal, with five atomic planes. Its lowest layers are held at the bulk's places, and their cut bonds are capped with H. Its top was annealed with the learned potential PET-MAD-S 1.6, and r²SCAN+rVV10 then chose among several forms. The cell has r²SCAN+rVV10's own lattice constants. The crystal's own narrow channels run straight through the slab, to its held back. For this record DFT relaxed all but the 60 held atoms of the slab's 162 (Si₄₆N₆₉H₄₇), in a periodic cell of 13.16 by 13.16 Å at 120° (1.50 nm²) that is 27.5 Å high. Any DFT that went into making the slab beforehand, as for its lattice constants, was done in our DFT code, another plane-wave PAW code.", "dft": "Plane-wave PAW DFT in VASP 6.6.1, with a cutoff of 500 eV, the Γ point alone, Gaussian smearing of 0.01 eV and a dipole correction. Each gas is one molecule in a box, at the same cutoff. The PAW datasets are VASP's H_GW, N_GW_new and Si, whose projectors are applied in real space on slabs. Structures were converged on r²SCAN+rVV10's own forces, to 0.03 eV/Å unless a doubt says otherwise, by our optimiser, in which a learned potential only chooses the next point. Each energy is then a single point from a fresh start, with its total moment held at a whole number. Where a closed shell on a slab had orbitals that polarise easily, or a narrow gap, a start with opposed moments was tried too, and a triplet if that won, if the gap was narrow or, in r²SCAN+rVV10, if one atom had filled and empty levels close together. A molecule with a small gap was tried at other total moments. Other methods began from r²SCAN+rVV10's moments, and on a slab kept an open shell's total. The lowest state is given, and that search can miss a lower one. The values in HSE06-D3(BJ), rev-vdW-DF2 and RPBE are such single points on r²SCAN+rVV10's structures, and not those methods' own minima or saddles. RPBE has no dispersion term, so can put a state that dispersion binds, as it does a large adsorbed molecule, far too high. Short launches in RPBE start each run, seed its spins, and print the charges of r²SCAN+rVV10's orbitals, which they then hold still. Their energies and forces, of which VASP can warn, aren't used.", "search": "Paths were searched with the potential PET-MAD (PET-MAD-S 1.6, learned from r²SCAN without spin), with D3(BJ) added. From 11 choices of reacting atoms it relaxed 224 poses with the bonds half made, tried to climb from 43 of them to saddles, and drove the bonds from 20 other starts, and found 37 paths, repeats included. The choices were of these sorts: at the grafted Si, with the molecule's hydrogen going straight to the H; at the grafted Si, with the molecule's proton passed on by an NH bonded to two Si; at the grafted Si, with the molecule's proton passed on by an NH₂ bonded to one Si. A second learned potential made 182 further searches for saddles and relaxed 200 poses of the adsorbed gas. The path that is given began as the second potential's proposal. 9 of the lowest paths were then tried in DFT. The record gives one that runs downhill from the gas if there is one, and otherwise the lowest, preferring those without side reactions. Each saddle has a negative curvature in DFT, and was followed down on both sides. A lower path, or another reaction altogether, may exist. Any barrier between the gas and the path's start wasn't searched for in DFT.", "clusters": "A value “on a cluster” is the slab's in HSE06-D3(BJ), plus the named method's less HSE06-D3(BJ)'s on H14N4Si2, which is cut from each structure around the reacting atoms, with H on its 4 cut bonds. A gas is its own cluster. Those runs are PySCF's, all-electron and scalar-relativistic (X2C), with density fitting and no counterpoise correction. The functionals are in x2c-TZVPPall with added diffuse functions, and the VV10 and rVV10 terms are evaluated on densities that were converged without them. CCSD(T) is on restricted Hartree–Fock orbitals in x2c-TZVPPall, with a frozen core, and without the empty natural orbitals that MP2 and HSE06 hardly fill. MP2 adds those orbitals and the step to x2c-QZVPPall with diffuse functions, without extrapolating. Whatever the cluster leaves out, such as most of a molecule's binding by dispersion, stays the hybrid's. As a test of the cut, the change from r²SCAN+rVV10 to HSE06-D3(BJ) in the reaction energy differs by 0.00 eV between cluster and slab, or 0% of that value. In six other cases, ωB97M-V's values on a cluster lay a mean 0.07 eV (6%) from its values on the whole slab in our DFT code, mostly binding more, and 0.19 eV (25%) for one adsorption.", "zero_point_terms": "They are harmonic, from the vibrations of 16 atoms at and around the reacting bonds, with all the others held. Each is for r²SCAN+rVV10's own states, and needn't suit a method whose value is between others. DFT's are from central differences of 0.03 Å, which soften the turning of an X–H, so that a free H₂'s or HF's reads up to about 200i cm⁻¹. "}, "known_errors": ["This sort of step missed our check against measurements. Against 4 measured apparent activation energies, of silanes with silica's OH and of water with Al–CH₃, with zero-point terms added, r²SCAN+rVV10 was off by 0.27 eV on average (31% of their mean size), and too low in 2. On the same structures the error was 0.26 eV (30%) in HSE06-D3(BJ), 0.28 eV (33%) in rev-vdW-DF2, 0.48 eV (56%) in RPBE. Of 5 differences over 0.3 eV between those cases, r²SCAN+rVV10 had the right sign in 3, and was off by 0.45 eV (55%) on average. One reference was measured in supercritical CO₂, and one is our slope through two measured rates. No barrier of a metal precursor, or on a nitride, was checked. As a rough test of energies, one molecule's ligand exchanges in r²SCAN+rVV10 released this share of a whole cycle's measured heat, which includes the film's condensation: 72% for Al₂O₃. These checks, and any counts of repeated searches, are from calculations in our DFT code, another code. On our DFT code's structures for 81 cases, VASP's barriers and energies differed from that code's by a mean 0.016 eV in r²SCAN+rVV10 (1.4% of their mean size), by 0.009 eV or less in HSE06-D3(BJ) and RPBE (under 1%), and by 0.031 eV in rev-vdW-DF2 (3%). In the 38 quickest of 64 cases that were repeated whole, r²SCAN+rVV10's values differed by a median 0.013 eV (1%). But three of those searches ended with another path or site, and had values up to fourfold, or 1.5 eV, apart.", "In 97 random steps of this kind, searched with one potential, a second search with twice the tries found a path more than 0.1 eV lower, or one with no barrier, in 16, where barriers averaged 0.9 eV. Three slower ones hadn't ended, and neither search can find a mechanism that wasn't among its routes.", "In our DFT code, a finer k-mesh moved barriers and reaction energies by under 0.01 eV on average (under 1%), and by 0.17 eV at most.", "Energies are electronic ones, extrapolated to no smearing, with no zero-point, thermal or entropy terms and no spin–orbit coupling. They hold for this slab and coverage, and the slab's size wasn't varied for this case."], "doubts": ["Some of these results are doubtful; see the notes after them."], "reacting_bonds": {"site_and_mechanism": "at the grafted Si, with the molecule's proton passed on by an NH₂ bonded to one Si", "bonds_to_form": ["Si159–N163", "H165–N151", "H154–H161"], "bonds_to_break": ["N163–H165", "N151–H154", "Si159–H161"]}, "outcome": "One saddle was found on the path.", "values": [{"quantity": "barrier, for a later part of the step", "definition": "The energy of the saddle less that of the adsorbed complex. The path itself starts 1.27 eV above the latter, and no barrier between those two was calculated.", "eV": {"r²SCAN+rVV10": 1.27, "CCSD(T) on a cluster": 1.58, "HSE06-D3(BJ)": 1.34, "rev-vdW-DF2": 1.29, "RPBE": 1.49, "ωB97M-V on a cluster": 1.54}, "agreement": "The slab's 3 methods with dispersion span 0.07 eV, or 6% of r²SCAN+rVV10's value.", "zero_point_term_to_add_eV": {"r²SCAN+rVV10": -0.09}}, {"quantity": "saddle's energy from the gas, for a later part of the step", "definition": "The energy of the saddle less that of the reactants apart. It's negative where the saddle lies below the gas's level.", "eV": {"r²SCAN+rVV10": 0.84, "CCSD(T) on a cluster": 1.15, "HSE06-D3(BJ)": 0.91, "rev-vdW-DF2": 0.88, "RPBE": 1.44, "ωB97M-V on a cluster": 1.12}, "agreement": "The slab's 3 methods with dispersion agree on the sign, and span 0.07 eV, or 8% of r²SCAN+rVV10's value. RPBE, without dispersion, has the same sign as r²SCAN+rVV10.", "zero_point_term_to_add_eV": {"r²SCAN+rVV10": -0.05}}, {"quantity": "reverse barrier, for a part of the step", "definition": "The energy of the saddle less that of the path's end.", "eV": {"r²SCAN+rVV10": 1.36, "CCSD(T) on a cluster": 1.63, "HSE06-D3(BJ)": 1.35, "rev-vdW-DF2": 1.39, "RPBE": 1.47, "ωB97M-V on a cluster": 1.59}, "agreement": "The slab's 3 methods with dispersion span 0.04 eV, or 3% of r²SCAN+rVV10's value.", "zero_point_term_to_add_eV": {"r²SCAN+rVV10": 0.1}}, {"quantity": "adsorption energy", "definition": "The energy of the adsorbed complex less that of the reactants apart. It's negative where the gas binds, before it reacts. Only places near the reacting sites were searched.", "eV": {"r²SCAN+rVV10": -0.43, "CCSD(T) on a cluster": -0.42, "HSE06-D3(BJ)": -0.44, "rev-vdW-DF2": -0.41, "RPBE": -0.04, "ωB97M-V on a cluster": -0.42}, "agreement": "The slab's 3 methods with dispersion agree on the sign, and span 0.03 eV, or 7% of r²SCAN+rVV10's value. RPBE, without dispersion, has the same sign as r²SCAN+rVV10.", "zero_point_term_to_add_eV": {"r²SCAN+rVV10": 0.04}}, {"quantity": "reaction energy", "definition": "The energy of the products apart less that of the reactants apart. It's negative where the step releases energy. The surface after was relaxed from this path's end, and may not be in its lowest form.", "eV": {"r²SCAN+rVV10": -0.46, "CCSD(T) on a cluster": -0.4, "HSE06-D3(BJ)": -0.36, "rev-vdW-DF2": -0.44, "RPBE": -0.05, "ωB97M-V on a cluster": -0.4}, "agreement": "The slab's 3 methods with dispersion agree on the sign, and span 0.10 eV, or 22% of r²SCAN+rVV10's value. RPBE, without dispersion, has the same sign as r²SCAN+rVV10.", "zero_point_term_to_add_eV": {"r²SCAN+rVV10": -0.19}}, {"quantity": "reaction energy to the lowest product found", "definition": "The same equation's energy, to the lowest product of a separate search over sites and conformers, which a learned potential proposed and DFT relaxed. No path to that product was calculated. This case's series take this value. Its route or site, before it relaxed: at the grafted Si, with the molecule's hydrogen going straight to the H. In it Si159 is bonded to H161, H160, N134 and N163; N163 is bonded to H166, N164 and Si159.", "eV": {"r²SCAN+rVV10": -0.67, "HSE06-D3(BJ)": -0.54, "rev-vdW-DF2": -0.63, "RPBE": -0.17}, "agreement": "The slab's 3 methods with dispersion agree on the sign, and span 0.13 eV, or 19% of r²SCAN+rVV10's value. RPBE, without dispersion, has the same sign as r²SCAN+rVV10."}, {"quantity": "reaction energy before anything leaves", "definition": "The energy of the path's end less that of the reactants apart.", "eV": {"r²SCAN+rVV10": -0.52, "CCSD(T) on a cluster": -0.47, "HSE06-D3(BJ)": -0.44, "rev-vdW-DF2": -0.51, "RPBE": -0.03, "ωB97M-V on a cluster": -0.48}, "agreement": "The slab's 3 methods with dispersion agree on the sign, and span 0.08 eV, or 15% of r²SCAN+rVV10's value.", "zero_point_term_to_add_eV": {"r²SCAN+rVV10": -0.15}}, {"quantity": "desorption energy of what leaves", "definition": "The energy of the products apart less that of the path's end. It includes the surface's relaxation afterwards, and no barrier to it was searched for.", "eV": {"r²SCAN+rVV10": 0.06, "CCSD(T) on a cluster": 0.07, "HSE06-D3(BJ)": 0.08, "rev-vdW-DF2": 0.07, "RPBE": -0.02, "ωB97M-V on a cluster": 0.07}, "agreement": "The slab's 3 methods with dispersion agree on the sign, and span 0.02 eV.", "zero_point_term_to_add_eV": {"r²SCAN+rVV10": -0.04}}], "notes": ["No rate is given, since the barrier or the vibrations that were calculated don't support one.", "HSE06-D3(BJ)'s exact exchange is on VASP's coarser grid (PRECFOCK = Fast). "], "states": {"about": "All of these are r²SCAN+rVV10's, unless a key names another method. An atom's number is its place in the cell, and a bonded neighbour is any atom within about 1.3 times the sum of the covalent radii, which at a saddle can be a mere contact. Energies count from the surface before the step, with any arriving gas far away. An imaginary wavenumber is from DFT's curvature along a direction that the optimiser's model gave, so its size is roughly a lower limit. Stiff vibrations are the harmonic ones above 1300 cm⁻¹, of the atoms around the reacting bonds alone. A slab's gap and edges are those of the whole thin slab at its k-points, surface states and underside included, so they aren't the material's own. Where a molecule has no bound empty level, its LUMO is a state of its box. The dipole is the whole cell's, and is positive where its positive end is on top. Bader's charges are from VASP's smooth valence density, in basins that critic2 found, and in tests lay up to 0.23 e from those of our DFT code (about 6% of Si's, and 10% of H's). ", "in_order": [{"state": "the surface before the step", "is": "a minimum", "lengths_Å": {"H154–H161": 2.24, "N151–H154": 1.01, "Si159–H161": 1.49}, "stiff_vibrations_per_cm": [1527, 2156, 2178, 2206, 3408, 3508, 3609], "bonded_neighbours_Å": {"N151": "H157 1.01, H154 1.01, Si92 1.72", "H154": "N151 1.01", "Si159": "H160 1.49, H161 1.49, H162 1.49, N134 1.71", "H161": "Si159 1.49"}, "bader_charges_e": {"N151": -1.68, "H154": 0.44, "Si159": 2.74, "H161": -0.67}, "gap_eV": {"r²SCAN+rVV10": 3.9, "HSE06-D3(BJ)": 4.34}, "band_edges_from_the_vacuum_eV": {"r²SCAN+rVV10": {"highest_filled": -4.54, "lowest_empty": -0.64}, "HSE06-D3(BJ)": {"highest_filled": -5.15, "lowest_empty": -0.81}}, "dipole_e_Å": 0.51}, {"state": "the arriving gas", "is": "a molecule of N₂H₄", "lengths_Å": {"N163–H165": 1.02}, "stiff_vibrations_per_cm": [1328, 1666, 1680, 3418, 3430, 3524, 3530], "bonded_neighbours_Å": {"N163": "H166 1.01, H165 1.02, N164 1.43", "H165": "N163 1.02"}, "bader_charges_e": {"N163": -0.81, "H165": 0.4}, "homo_lumo_gap_eV": {"r²SCAN+rVV10": 5.76, "HSE06-D3(BJ)": 6.31}}, {"state": "the adsorbed complex", "is": "a minimum off the path, the lowest that was found with the gas whole, which may lie at another site", "energy_eV": -0.43, "lengths_Å": {"N163–H165": 1.02, "N163–H153": 2.21, "N164–H145": 2.24}, "bonded_neighbours_Å": {"H145": "N141 1.02", "H153": "N150 1.02", "N163": "H165 1.02, H166 1.02, N164 1.44", "N164": "H167 1.01, H168 1.02, N163 1.44", "H165": "N163 1.02"}, "bader_charges_e": {"H145": 0.45, "H153": 0.47, "N163": -0.83, "N164": -0.81, "H165": 0.41, "sum over the atoms from the gas": 0.02}, "gap_eV": {"r²SCAN+rVV10": 3.66, "HSE06-D3(BJ)": 4.04}, "dipole_e_Å": 0.85}, {"state": "the path's start", "is": "a minimum", "energy_eV": 0.83, "lengths_Å": {"Si159–N163": 1.78, "H165–N151": 1.02, "H154–H161": 1.31, "N163–H165": 3.8, "N151–H154": 1.11, "Si159–H161": 1.69}}, {"state": "the saddle", "is": "a saddle", "energy_eV": 0.84, "lengths_Å": {"Si159–N163": 1.77, "H165–N151": 1.02, "H154–H161": 1.16, "N163–H165": 3.8, "N151–H154": 1.18, "Si159–H161": 1.75}, "angles_deg": {"H165–N163–Si159": 93, "H161–Si159–N163": 85, "N163–H165–N151": 89, "H154–N151–H165": 106, "N151–H154–H161": 172, "Si159–H161–H154": 156}, "imaginary_wavenumber_per_cm": 382, "bonded_neighbours_Å": {"N151": "H165 1.02, H157 1.03, H154 1.18, Si92 1.81", "H154": "N151 1.18", "Si159": "H160 1.51, H162 1.54, H161 1.75, N134 1.76, N163 1.77", "H161": "Si159 1.75", "N163": "H166 1.01, N164 1.43, Si159 1.77", "H165": "N151 1.02"}, "bader_charges_e": {"N151": -1.56, "H154": 0.43, "Si159": 2.85, "H161": -0.59, "N163": -1.16, "H165": 0.45}, "gap_eV": {"r²SCAN+rVV10": 3.98, "HSE06-D3(BJ)": 4.44}, "dipole_e_Å": -0.17}, {"state": "the path's end", "is": "a minimum", "energy_eV": -0.52, "lengths_Å": {"Si159–N163": 1.74, "H165–N151": 1.01, "H154–H161": 0.75, "N163–H165": 3.27, "N151–H154": 3.19, "Si159–H161": 4.54}, "bonded_neighbours_Å": {"N151": "H157 1.01, H165 1.01, Si92 1.72", "H154": "H161 0.75", "Si159": "H162 1.49, H160 1.49, N134 1.71, N163 1.74", "H161": "H154 0.75", "N163": "H166 1.01, N164 1.44, Si159 1.74", "H165": "N151 1.01"}, "bader_charges_e": {"N151": -1.69, "H154": 0.03, "Si159": 2.86, "H161": -0.03, "N163": -1.23, "H165": 0.44}, "gap_eV": {"r²SCAN+rVV10": 3.99, "HSE06-D3(BJ)": 4.41}, "dipole_e_Å": 0.47}, {"state": "the surface after the step", "is": "a minimum", "lengths_Å": {"Si159–N163": 1.74, "H165–N151": 1.01, "N163–H165": 3.27}, "bonded_neighbours_Å": {"N151": "H157 1.01, H165 1.01, Si92 1.72", "Si159": "H162 1.49, H160 1.50, N134 1.71, N163 1.74", "N163": "H166 1.01, N164 1.44, Si159 1.74", "H165": "N151 1.01"}, "bader_charges_e": {"N151": -1.69, "Si159": 2.86, "N163": -1.22, "H165": 0.44}, "gap_eV": {"r²SCAN+rVV10": 3.94, "HSE06-D3(BJ)": 4.36}, "band_edges_from_the_vacuum_eV": {"r²SCAN+rVV10": {"highest_filled": -4.59, "lowest_empty": -0.66}, "HSE06-D3(BJ)": {"highest_filled": -5.21, "lowest_empty": -0.85}}, "dipole_e_Å": 0.46}, {"state": "the leaving gas", "is": "a molecule of H₂", "lengths_Å": {"H154–H161": 0.74}, "stiff_vibrations_per_cm": [4376], "bonded_neighbours_Å": {"H154": "H161 0.74", "H161": "H154 0.74"}, "bader_charges_e": {"H154": 0.03, "H161": -0.03}, "homo_lumo_gap_eV": {"r²SCAN+rVV10": 10.86, "HSE06-D3(BJ)": 11.46}}]}, "structures": {"about": "Positions in Å of the reacting groups and the atoms that hold them, with the vacuum along +z. The slab is periodic in its plane, so two bonded atoms may be printed a cell apart. The minima and saddles are r²SCAN+rVV10's.", "the path's start": "Si92 7.79 1.33 12.92; N134 8.56 -2.40 14.48; N151 6.79 1.42 14.45; H154 6.91 0.47 15.01; H157 5.82 1.70 14.21; Si159 8.40 -1.80 16.14; H160 7.23 -2.37 16.90; H161 7.30 -0.63 15.59; H162 9.47 -2.76 16.70; N163 9.35 -0.42 16.77; N164 8.84 0.87 17.11; H165 7.16 2.16 15.05; H166 9.98 -0.71 17.50; H167 7.83 0.81 17.23; H168 9.01 1.50 16.32", "the saddle": "Si92 7.78 1.34 12.93; N134 8.56 -2.39 14.48; N151 6.80 1.40 14.46; H154 6.97 0.39 15.05; H157 5.82 1.65 14.25; Si159 8.40 -1.83 16.14; H160 7.19 -2.34 16.86; H161 7.29 -0.60 15.57; H162 9.42 -2.82 16.72; N163 9.34 -0.46 16.77; N164 8.85 0.84 17.11; H165 7.16 2.13 15.06; H166 9.98 -0.75 17.50; H167 7.85 0.79 17.27; H168 9.00 1.45 16.31", "the path's end": "Si92 7.72 1.37 13.02; N134 8.58 -2.46 14.43; N151 6.71 1.30 14.41; H154 4.33 0.05 16.14; H157 6.03 2.03 14.57; Si159 8.39 -1.97 16.05; H160 7.07 -1.30 16.29; H161 4.45 0.13 16.87; H162 8.50 -3.20 16.87; N163 9.51 -0.79 16.65; N164 9.10 0.52 17.07; H165 7.11 0.95 15.27; H166 10.25 -1.11 17.27; H167 8.15 0.49 17.43; H168 9.10 1.13 16.25"}, "notes_on_the_results": {"doubts": ["The path's start lies 1.27 eV above the adsorbed complex. No path up to it was converged, so a higher saddle may lie there. Or a much easier way may start from that complex.", "At the path's start N163–H165 parted already. No saddle was located for that, and one may lie higher."]}, "run_times": ["search for the lowest product with the learned potential PET-MAD and D3(BJ), 2 runs (168 to 184 atoms): 880 to 1,353 s each on 16 vCPUs (AMD EPYC).", "first guesses at the step's saddles with the learned potential PET-MAD and D3(BJ), 2 runs (168 to 184 atoms): 574 to 872 s each on 16 vCPUs (AMD EPYC, Intel Xeon).", "relaxations with a learned potential, and not DFT, 3 runs (162 to 168 atoms): 45 to 57 s each on one shared H100.", "checks of the proposed structures with the learned potential PET-MAD and D3(BJ), 3 runs (168 to 184 atoms): 42 to 578 s each on 8 vCPUs (AMD EPYC, Intel Xeon).", "search for the step's paths with the learned potential PET-MAD and D3(BJ) (168 atoms): 13,992 s on 16 vCPUs (AMD EPYC).", "searches for saddles and their ends with a learned potential, and not DFT, 3 runs (168 atoms): 24 to 331 s each on one shared H100.", "single points of a molecule or a capped cluster in HSE06-D3(BJ), ωB97M-V, r²SCAN+rVV10, in a triple-zeta basis, in PySCF, 7 runs (2 to 20 atoms): 8 to 131 s each on 8 vCPUs (AMD EPYC, Intel Xeon).", "CCSD(T) of a molecule or a capped cluster in a triple-zeta basis, with MP2 in a quadruple-zeta one, in PySCF, 7 runs (2 to 20 atoms): 7 to 295 s each on 8 vCPUs (AMD EPYC, Intel Xeon)."]}